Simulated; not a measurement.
{"material": "ZrB₁₂ on CdS(000-1)", "family": "metallic compounds on III–V and II–VI semiconductors", "design": {"semiconductor": "CdS", "face": "(000-1)", "contact": "ZrB12"}, "name": "ZrB₁₂ on CdS(000-1)", "semiconductor": "CdS", "semiconductor_face": "(000-1)", "contact": "ZrB12", "contact_structure": "relaxed from COD 8100741", "contact_space_group": "Fm-3m", "spin": "none, so any magnetic order is left out", "terminating_element": null, "segregated_element": null, "method": "Periodic cells of alternating semiconductor and contact, each with two interfaces and its own orientation of the contact, which takes the strain. The learned potential PET-MAD chose each cell's endings and arrangement. Our DFT code then relaxed all but the semiconductor's middle in r²SCAN (PAW, 480 eV). A barrier joins r²SCAN's Fermi level to the bulk's HSE06 band edges through the electrostatic potential in that middle, with spin–orbit coupling in the valence edge. It is the named face's, and the interface energy is the mean of that face's and the opposite one's. The interface energy is against the bulk semiconductor and the strained contact, whose strain energy is the learned potential's, at the chemical potentials given, which are in the middle of any range that is left free, and against the pure element for any added atoms. That with no reservoir has each cell at the potentials that favour it least, of those that the two crystals allow. A relaxation has settled once its forces are under 0.12 eV/Å and the next step promises under 0.03 eV, or once they are under 0.35 eV/Å and two steps have gained under 0.03 eV.", "check_against_measurements": {"summary": "This method failed its comparison with measurements on such contacts. Against 47 published barriers of cleanly laid contacts on III–V crystals, nearly all pure metals and two on an antimony-covered face, it was 0.30 eV off (root mean square), and 0.19 eV too low on average. The difference between two contacts on one crystal was 0.22 eV off, which is worse than the 0.17 eV of predicting none, though the difference between two semiconductors under one metal did beat that. These compounds, the ordered alloys and interface energies are unchecked. So these values are this method's, and aren't known to be a real contact's.", "properties": {}}, "notes": ["with one cell, the barrier is that of the arrangement found, and another search could give a different one", "on this polar face the barrier is rough, as the potential's slope in the semiconductor's middle is followed in a straight line to the face", "every interface is clean and at 0 K; the search lets the outer 3 to 4 Å of each crystal mix, which for a reactive metal can take up most or all of the contact, as that may be only 11 Å thick", "the search is short and can miss the lowest arrangement, and the barriers have no image lowering or band bending", "the k-mesh is shifted to leave out the zone's centre, so states at a band's very edge aren't sampled; a negative barrier means that the Fermi level lies in the band, and its size is rough", "VASP supplied the band edges' small steps from the k-mesh to the true extrema, and the spin–orbit shift", "the search could add or remove outer atoms, so the element that meets the contact needn't be the one that usually ends this face", "the comparison with measurements above has no II–VI crystal; in a separate one, electron barriers on ZnS, ZnTe and CdTe were nearly 0.4 eV too low"], "caution": "Some of these results are doubtful; see the notes after them.", "electron_barrier_eV": -0.11, "hole_barrier_eV": 2.28, "hse06_band_gap_eV": 2.16, "interface_energy_J_per_m2": 0.92, "interface_energy_with_no_reservoir_J_per_m2": 1.76, "values_are": "means over the cells", "cells_without_a_result": 0, "barrier_standard_error_eV": 0.14, "barrier_standard_error_is": "from the 0.14 eV by which such a contact's cells usually scatter", "chemical_potentials_against_the_elements_eV": {"Cd": -0.81, "S": -0.81, "Zr": -1.48, "B": -0.12}, "cells": [{"contact_face": "(100)", "contact_strains_percent": [-2.3, -6.0], "area_angstrom2": 75.3, "formula": "B126Cd34S41Zr12", "electron_barrier_eV": -0.11, "hole_barrier_eV": 2.28, "interface_energy_J_per_m2": 0.92, "rough_electron_barrier_at_the_opposite_face_eV": -0.1, "depth_of_the_deepest_atom_whose_bonding_differs_from_the_bulks_angstrom": 3.8, "k_mesh": [4, 4, 1], "largest_force_eV_per_angstrom": 0.201, "relaxation_settled": true, "thickest_mixed_layer_angstrom": 0.0, "contact_atoms": 138, "contact_atoms_over_3.6_angstrom_from_the_semiconductors": 90, "structure_from_the_learned_potential": {"lattice_angstrom": [[6.256, 3.612, 0.0], [-8.341, 7.223, 0.0], [-2.975, 1.454, 39.799]], "species": ["B", "B", "B", "B", "B", "B", "B", "B", "B", "B", "B", "B", "B", "B", "B", "B", "B", "B", "B", "B", "B", "B", "B", "B", "Zr", "Zr", "B", "B", "B", "B", "B", "B", "Zr", "B", "B", "B", "B", "B", "B", "S", "S", "S", "S", "S", "S", "Cd", "Cd", "Cd", "Cd", "Cd", "S", "S", "S", "S", "S", "Cd", "Cd", "Cd", "Cd", "Cd", "S", "S", "S", "S", "S", "Cd", "Cd", "Cd", "Cd", "Cd", "S", "S", "S", "S", "S", "Cd", "Cd", "Cd", "Cd", "Cd", "S", "S", "S", "S", "S", "Cd", "Cd", "Cd", "Cd", "Cd", "S", "S", "S", "S", "S", "Cd", "Cd", "Cd", "Cd", "Cd", "S", "S", "S", "S", "S", "Cd", "Cd", "Cd", "Cd", "S", "S", "S", "S", "S", "B", "B", "B", "B", "B", "B", "B", "B", "B", "B", "B", "B", "B", "B", "B", "B", "B", "B", "Zr", "Zr", "Zr", "B", "B", "B", "B", "B", "B", "B", "B", "B", "B", "B", "B", "B", "B", "B", "B", "B", "B", "B", "B", "B", "B", "B", "B", "Zr", "Zr", "Zr", "B", "B", "B", "B", "B", "B", "B", "B", "B", "B", "B", "B", "B", "B", "B", "B", "B", "B", "B", "B", "B", "B", "B", "B", "B", "B", "B", "B", "B", "B", "B", "B", "B", "B", "B", "B", "Zr", "Zr", "Zr", "B", "B", "B", "B", "B", "B", "B", "B", "B", "B", "B", "B"], "cartesian_positions_angstrom": [[-0.126, 1.575, -15.765], [0.007, 8.557, -15.616], [-3.692, 7.749, -15.626], [3.411, 2.67, -15.574], [-1.475, 3.91, -15.689], [-5.353, 8.209, -15.612], [1.224, 6.454, -15.468], [-3.261, 9.419, -15.609], [-4.564, 4.539, -15.517], [-0.48, 6.898, -15.516], [-1.663, 2.226, -15.316], [0.078, 3.231, -15.316], [-6.834, 5.951, -14.474], [0.382, 0.69, -14.471], [-6.286, 7.583, -14.412], [-2.262, 9.914, -14.403], [1.818, 5.424, -14.256], [2.88, 3.593, -14.273], [-3.186, 6.864, -14.314], [-1.952, 4.732, -14.296], [-3.644, 5.19, -14.231], [-1.507, 6.427, -14.223], [3.557, 5.217, -13.996], [1.137, 3.815, -13.988], [-4.296, 8.79, -13.434], [0.597, 7.539, -13.393], [-5.937, 6.518, -13.13], [-1.514, 9.075, -13.118], [1.335, 1.168, -13.101], [5.752, 3.728, -13.09], [-3.053, 4.179, -12.997], [-0.925, 5.405, -12.993], [-0.828, 2.826, -12.922], [-4.298, 6.23, -12.983], [2.66, 6.217, -12.898], [-2.086, 7.51, -12.971], [0.709, 5.09, -12.896], [1.899, 2.741, -12.886], [4.114, 4.047, -12.866], [-7.366, 6.887, -11.757], [-3.369, 7.13, -11.593], [-1.965, 4.724, -11.563], [3.114, 3.184, -11.514], [1.596, 5.809, -11.372], [-0.205, 2.284, -10.489], [1.816, 3.485, -9.078], [-1.984, 3.395, -8.931], [-0.133, 0.265, -8.789], [-4.047, 7.227, -8.768], [0.058, 7.277, -8.47], [-4.017, 4.792, -8.15], [-2.034, 8.599, -8.156], [-6.173, 8.345, -8.067], [-0.071, 4.867, -8.016], [3.863, 4.672, -7.991], [-6.256, 8.427, -5.5], [-4.17, 4.816, -5.5], [-2.085, 8.427, -5.5], [4.17, 4.816, -5.5], [0.0, 4.816, -5.5], [-4.17, 7.223, -4.666], [-2.085, 3.612, -4.666], [0.0, 7.223, -4.666], [0.0, 0.0, -4.666], [2.085, 3.612, -4.666], [-4.17, 7.223, -2.112], [-2.085, 3.612, -2.112], [0.0, 7.223, -2.112], [0.0, 0.0, -2.112], [2.085, 3.612, -2.112], [-6.256, 8.427, -1.277], [-4.17, 4.816, -1.277], [-2.085, 8.427, -1.277], [4.17, 4.816, -1.277], [0.0, 4.816, -1.277], [-6.256, 8.427, 1.277], [-4.17, 4.816, 1.277], [-2.085, 8.427, 1.277], [4.17, 4.816, 1.277], [0.0, 4.816, 1.277], [-4.17, 7.223, 2.112], [-2.085, 3.612, 2.112], [0.0, 7.223, 2.112], [0.0, 0.0, 2.112], [2.085, 3.612, 2.112], [-4.17, 7.223, 4.666], [-2.085, 3.612, 4.666], [0.0, 7.223, 4.666], [0.0, 0.0, 4.666], [2.085, 3.612, 4.666], [-6.256, 8.427, 5.5], [-4.17, 4.816, 5.5], [-2.085, 8.427, 5.5], [4.17, 4.816, 5.5], [0.0, 4.816, 5.5], [-0.206, 4.867, 8.005], [-6.196, 8.349, 8.012], [4.218, 5.059, 8.019], [-2.103, 8.375, 8.047], [-4.111, 4.722, 8.082], [2.099, 3.648, 8.45], [6.234, 3.618, 8.849], [-4.173, 7.184, 9.002], [-0.023, 7.241, 9.02], [-2.085, 3.657, 9.093], [1.447, 3.533, 10.738], [-7.918, 7.029, 11.259], [-4.133, 7.158, 11.554], [0.112, 7.066, 11.578], [2.088, 1.456, 12.126], [-4.092, 4.731, 12.276], [-0.138, 4.585, 12.237], [-2.1, 8.494, 12.401], [3.476, 4.964, 13.282], [0.562, 3.727, 13.775], [1.531, 2.209, 13.805], [-3.885, 4.374, 14.11], [-2.262, 8.823, 14.267], [2.261, 3.777, 14.235], [-3.13, 2.824, 14.439], [-2.231, 4.136, 15.127], [1.592, 6.502, 15.157], [0.829, 1.235, 15.136], [1.086, 4.712, 15.133], [2.809, 2.364, 15.132], [-0.475, 3.704, 15.156], [-1.69, 10.329, 15.261], [-3.822, 9.1, 15.266], [-3.341, 5.713, 15.298], [-0.786, 8.727, 15.333], [0.906, 8.191, 15.321], [-2.93, 7.477, 15.334], [4.483, 4.623, 15.592], [-0.747, 6.088, 15.768], [-5.478, 7.168, 15.828], [-3.155, 3.02, 16.258], [2.26, 3.699, 16.214], [-0.033, 2.32, 16.297], [1.678, 2.037, 16.539], [-2.911, 9.949, 16.633], [0.526, 3.931, 16.596], [-4.385, 5.24, 16.708], [-1.777, 7.966, 16.709], [-2.758, 4.752, 16.655], [1.438, 7.213, 16.687], [-1.229, 9.601, 16.744], [-3.459, 8.317, 16.743], [-0.014, 4.894, 17.864], [4.854, 3.724, 17.83], [-4.911, 6.175, 17.958], [-1.233, 6.995, 17.913], [3.633, 5.84, 17.696], [-6.144, 8.335, 17.88], [0.449, 6.583, 17.869], [-0.937, 1.795, 17.715], [-4.472, 7.832, 17.946], [-1.718, 5.319, 17.851], [3.194, 4.181, 17.646], [-6.561, 6.632, 17.939], [-2.366, 8.99, 18.945], [-3.783, 4.202, 19.031], [1.08, 2.998, 19.411], [-2.289, 6.37, 19.155], [2.628, 5.161, 19.068], [-7.139, 7.667, 19.189], [-0.166, 7.612, 19.158], [-1.576, 2.759, 19.092], [-5.092, 8.852, 19.193], [1.01, 5.557, 19.142], [-0.404, 0.844, 19.111], [-3.895, 6.771, 19.23], [-1.104, 4.351, 19.148], [3.69, 3.224, 19.085], [-5.948, 5.591, 19.226], [-0.063, 4.988, 20.423], [4.849, 3.701, 20.39], [-4.929, 6.195, 20.565], [-1.234, 7.012, 20.431], [3.61, 5.843, 20.455], [-6.111, 8.244, 20.486], [-1.764, 5.346, 20.444], [3.189, 4.188, 20.435], [-6.598, 6.595, 20.49], [0.482, 6.641, 20.435], [-0.999, 1.772, 20.449], [-4.437, 7.843, 20.487], [-3.14, 3.093, 21.851], [1.652, 2.016, 21.676], [-1.806, 8.005, 21.641], [-4.433, 5.334, 21.94], [0.503, 4.008, 21.616], [-2.928, 9.945, 21.638], [-2.832, 4.765, 21.617], [2.183, 3.665, 21.66], [-1.237, 9.616, 21.741], [1.514, 7.275, 21.613], [-0.042, 2.381, 21.667], [-3.486, 8.315, 21.744], [-5.592, 7.343, 22.848], [-0.638, 5.989, 22.594], [4.281, 4.681, 22.743], [0.829, 7.969, 23.04], [-0.547, 3.521, 22.928], [-4.016, 9.398, 22.95], [-3.091, 5.704, 23.041], [1.452, 4.671, 22.928], [-1.911, 10.614, 22.951], [-2.137, 4.028, 22.995], [2.728, 2.616, 22.934], [-0.774, 8.465, 22.998], [1.806, 6.303, 22.994], [0.599, 1.381, 22.934], [-2.721, 7.34, 22.998]]}, "structure_relaxed_in_r2scan": {"lattice_angstrom": [[6.256, 3.612, 0.0], [-8.341, 7.223, 0.0], [-2.893, 1.432, 39.712]], "species": ["B", "B", "B", "B", "B", "B", "B", "B", "B", "B", "B", "B", "B", "B", "B", "B", "B", "B", "B", "B", "B", "B", "B", "B", "Zr", "Zr", "B", "B", "B", "B", "B", "B", "Zr", "B", "B", "B", "B", "B", "B", "S", "S", "S", "S", "S", "S", "Cd", "Cd", "Cd", "Cd", "Cd", "S", "S", "S", "S", "S", "Cd", "Cd", "Cd", "Cd", "Cd", "S", "S", "S", "S", "S", "Cd", "Cd", "Cd", "Cd", "Cd", "S", "S", "S", "S", "S", "Cd", "Cd", "Cd", "Cd", "Cd", "S", "S", "S", "S", "S", "Cd", "Cd", "Cd", "Cd", "Cd", "S", "S", "S", "S", "S", "Cd", "Cd", "Cd", "Cd", "Cd", "S", "S", "S", "S", "S", "Cd", "Cd", "Cd", "Cd", "S", "S", "S", "S", "S", "B", "B", "B", "B", "B", "B", "B", "B", "B", "B", "B", "B", "B", "B", "B", "B", "B", "B", "Zr", "Zr", "Zr", "B", "B", "B", "B", "B", "B", "B", "B", "B", "B", "B", "B", "B", "B", "B", "B", "B", "B", "B", "B", "B", "B", "B", "B", "Zr", "Zr", "Zr", "B", "B", "B", "B", "B", "B", "B", "B", "B", "B", "B", "B", "B", "B", "B", "B", "B", "B", "B", "B", "B", "B", "B", "B", "B", "B", "B", "B", "B", "B", "B", "B", "B", "B", "B", "B", "Zr", "Zr", "Zr", "B", "B", "B", "B", "B", "B", "B", "B", "B", "B", "B", "B"], "cartesian_positions_angstrom": [[-0.319, 1.757, -15.508], [-0.089, 8.572, -15.583], [-3.777, 7.745, -15.58], [3.356, 2.612, -15.581], [-1.485, 3.773, -15.479], [-5.445, 8.166, -15.6], [1.1, 6.52, -15.501], [-3.305, 9.396, -15.597], [-4.664, 4.582, -15.441], [-0.602, 6.932, -15.444], [-2.008, 2.116, -15.425], [0.214, 3.394, -15.424], [-6.898, 5.912, -14.403], [0.234, 0.797, -14.334], [-6.437, 7.572, -14.433], [-2.311, 9.966, -14.419], [1.649, 5.569, -14.231], [2.864, 3.487, -14.24], [-3.281, 6.869, -14.252], [-2.023, 4.708, -14.219], [-3.719, 5.184, -14.167], [-1.595, 6.41, -14.165], [3.362, 5.176, -14.046], [1.151, 3.891, -14.047], [-4.371, 8.763, -13.388], [0.487, 7.564, -13.337], [-6.014, 6.604, -13.121], [-1.676, 9.109, -13.106], [1.32, 1.166, -13.087], [5.642, 3.668, -13.062], [-3.091, 4.157, -12.935], [-1.009, 5.349, -12.934], [-0.888, 2.795, -13.105], [-4.397, 6.252, -12.936], [2.582, 6.232, -12.905], [-2.19, 7.529, -12.935], [0.61, 5.086, -12.898], [1.819, 2.76, -12.913], [4.012, 4.042, -12.902], [-7.456, 6.856, -11.703], [-3.458, 7.123, -11.525], [-2.025, 4.676, -11.484], [3.024, 3.203, -11.508], [1.503, 5.827, -11.378], [-0.276, 2.272, -10.498], [1.739, 3.463, -9.121], [-2.029, 3.362, -8.953], [-0.161, 0.274, -8.836], [-4.071, 7.216, -8.809], [0.028, 7.273, -8.48], [-4.049, 4.784, -8.114], [-2.064, 8.593, -8.131], [-6.194, 8.324, -8.042], [-0.121, 4.868, -8.0], [3.819, 4.637, -7.973], [-6.256, 8.427, -5.5], [-4.17, 4.816, -5.5], [-2.085, 8.427, -5.5], [4.17, 4.816, -5.5], [0.0, 4.816, -5.5], [-4.17, 7.223, -4.666], [-2.085, 3.612, -4.666], [0.0, 7.223, -4.666], [0.0, 0.0, -4.666], [2.085, 3.612, -4.666], [-4.17, 7.223, -2.112], [-2.085, 3.612, -2.112], [0.0, 7.223, -2.112], [0.0, 0.0, -2.112], [2.085, 3.612, -2.112], [-6.256, 8.427, -1.277], [-4.17, 4.816, -1.277], [-2.085, 8.427, -1.277], [4.17, 4.816, -1.277], [0.0, 4.816, -1.277], [-6.256, 8.427, 1.277], [-4.17, 4.816, 1.277], [-2.085, 8.427, 1.277], [4.17, 4.816, 1.277], [0.0, 4.816, 1.277], [-4.17, 7.223, 2.112], [-2.085, 3.612, 2.112], [0.0, 7.223, 2.112], [0.0, 0.0, 2.112], [2.085, 3.612, 2.112], [-4.17, 7.223, 4.666], [-2.085, 3.612, 4.666], [0.0, 7.223, 4.666], [0.0, 0.0, 4.666], [2.085, 3.612, 4.666], [-6.256, 8.427, 5.5], [-4.17, 4.816, 5.5], [-2.085, 8.427, 5.5], [4.17, 4.816, 5.5], [0.0, 4.816, 5.5], [-0.174, 4.864, 8.028], [-6.2, 8.368, 8.026], [4.235, 5.048, 8.026], [-2.102, 8.373, 8.061], [-4.119, 4.736, 8.1], [2.115, 3.662, 8.503], [6.24, 3.617, 8.843], [-4.177, 7.191, 8.996], [-0.021, 7.236, 9.018], [-2.08, 3.658, 9.076], [1.613, 3.663, 10.848], [-7.985, 7.083, 11.289], [-4.152, 7.158, 11.574], [0.081, 7.05, 11.611], [2.087, 1.459, 12.121], [-4.134, 4.746, 12.279], [-0.152, 4.549, 12.253], [-2.119, 8.51, 12.405], [3.433, 4.936, 13.222], [0.562, 3.708, 13.795], [1.542, 2.154, 13.843], [-3.92, 4.398, 14.121], [-2.26, 8.788, 14.289], [2.247, 3.739, 14.222], [-3.147, 2.822, 14.41], [-2.244, 4.104, 15.094], [1.613, 6.473, 15.143], [0.762, 1.183, 15.113], [1.119, 4.699, 15.145], [2.888, 2.391, 15.122], [-0.487, 3.673, 15.154], [-1.757, 10.3, 15.262], [-3.778, 9.134, 15.253], [-3.301, 5.724, 15.298], [-0.813, 8.663, 15.347], [0.856, 8.138, 15.329], [-2.898, 7.458, 15.343], [4.464, 4.581, 15.54], [-0.769, 6.086, 15.729], [-5.49, 7.14, 15.746], [-3.158, 2.992, 16.202], [2.236, 3.665, 16.224], [-0.033, 2.312, 16.298], [1.701, 1.978, 16.484], [-2.918, 9.939, 16.653], [0.498, 3.953, 16.598], [-4.403, 5.239, 16.659], [-1.784, 7.946, 16.738], [-2.782, 4.713, 16.65], [1.462, 7.2, 16.691], [-1.239, 9.582, 16.736], [-3.465, 8.307, 16.734], [-0.048, 4.922, 17.871], [4.821, 3.739, 17.809], [-4.911, 6.152, 17.936], [-1.23, 6.963, 17.916], [3.635, 5.804, 17.638], [-6.15, 8.306, 17.851], [0.474, 6.595, 17.899], [-0.93, 1.804, 17.707], [-4.485, 7.812, 17.911], [-1.763, 5.3, 17.876], [3.137, 4.16, 17.639], [-6.562, 6.614, 17.907], [-2.382, 8.97, 18.976], [-3.813, 4.241, 19.257], [1.066, 2.962, 19.175], [-2.288, 6.378, 19.172], [2.62, 5.145, 19.026], [-7.178, 7.661, 19.126], [-0.196, 7.597, 19.175], [-1.601, 2.746, 19.046], [-5.097, 8.865, 19.129], [1.016, 5.544, 19.143], [-0.433, 0.824, 19.083], [-3.878, 6.766, 19.176], [-1.127, 4.336, 19.149], [3.676, 3.235, 19.061], [-5.972, 5.567, 19.172], [-0.044, 4.928, 20.4], [4.827, 3.706, 20.356], [-4.955, 6.217, 20.464], [-1.248, 7.013, 20.445], [3.584, 5.848, 20.365], [-6.123, 8.23, 20.404], [-1.71, 5.36, 20.466], [3.186, 4.195, 20.425], [-6.631, 6.59, 20.394], [0.422, 6.583, 20.452], [-1.035, 1.76, 20.425], [-4.44, 7.855, 20.39], [-3.212, 3.184, 21.626], [1.658, 1.973, 21.604], [-1.81, 7.987, 21.664], [-4.4, 5.25, 21.689], [0.505, 3.967, 21.607], [-2.962, 9.972, 21.606], [-2.729, 4.825, 21.641], [2.187, 3.611, 21.606], [-1.292, 9.619, 21.628], [1.381, 7.203, 21.638], [-0.029, 2.337, 21.602], [-3.485, 8.351, 21.627], [-5.518, 7.186, 23.134], [-0.658, 5.974, 22.888], [4.191, 4.806, 22.829], [0.822, 8.192, 22.969], [-0.581, 3.412, 22.872], [-4.028, 9.351, 22.907], [-3.304, 5.8, 22.972], [1.534, 4.623, 22.875], [-1.891, 10.582, 22.909], [-2.169, 3.796, 22.932], [2.726, 2.543, 22.879], [-0.754, 8.632, 22.951], [1.992, 6.206, 22.935], [0.628, 1.34, 22.878], [-2.898, 7.395, 22.949]]}}], "notes_on_the_results": {"notes": ["in cell 1 the two interfaces together are rich in the semiconductor's anions, as the search could choose among a face's endings and add atoms; a real contact with fewer to draw on could have another barrier", "at electron barriers under 0.18 eV the Fermi level is inside r²SCAN's own conduction band, whose electrons may hold the barrier up", "the search could add or remove atoms at the chemical potentials given, as if from a reservoir, and the interface energy includes what that gained; had the two crystals been their only source, with pure elements left over, the same cells would give 1.76 J/m², or less if those elements reacted in turn", "the calculated gap is 0.2 to 0.4 eV narrower than the measured one"]}, "run_times": ["structure search with the learned potential PET-MAD, 2 runs (213 to 290 atoms): 968 to 1,836 s each on 16 vCPUs (AMD EPYC, Intel Xeon).", "r²SCAN relaxation in our DFT code (213 atoms): 893 s on 16 vCPUs (Intel Xeon).", "r²SCAN single point in our DFT code (213 atoms): 2,950 s on 16 vCPUs (Intel Xeon)."]}